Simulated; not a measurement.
{"formula": "La2Fe2Ni15", "space_group": "R-3m", "property": "relaxed structure and formation energy", "method": {"name": "r²SCAN", "program": "dft", "known_error": "On magnetic metals in our tests, it missed measured formation enthalpies by 0.08 eV per atom and volumes by 2% on average. Its competing phases and elements may have used any of our builds. Put on one zero, their energies agreed within 0.13 meV per atom in nine of ten, but about one magnetic run in fifty ended in another state."}, "notes": ["A learned potential took the relaxation's first steps, and DFT finished it. No distortion of lower symmetry was looked for, except any that an order of spins or orbitals brings, so the crystal may be unstable against one.", "The hull is built from a list of measured and predicted phases of these elements, in the same method. Most of those were relaxed by a learned potential and then loosely by DFT, which in a few left the potential's cell as it was.", "In our tests the cohesive energies of 22 transition metals missed by 0.4 eV per atom on average, and a compound carries its elements' errors in proportion.", "The states at the Fermi level are averaged over about 0.1 eV.", "A label such as Ni1 counts that element's sites, in the structure's order.", "Our list of phases has no other structure of this formula, so none was compared.", "r²SCAN puts the magnetic metals Cr, Fe and Co too low in energy beside many of their compounds, so one that has been made can seem unstable, most of all where that element is among its competing phases. In our tests, the formation energies of CoSb, Co₂P, Zr₂Co, HfCo₂, FeGe, FeSi and Cr₃Si lay about 0.1 to 0.2 eV per atom above measured ones, but those of Pt's alloys with Cr or Fe (CrPt₃, FePt, FePt₃ and Fe₃Pt) lay about as far below.", "r²SCAN can give a metal moments that are too large, or that the real one lacks, and can choose the wrong order."], "values": {"formation_energy_eV_per_atom": -0.147, "energy_above_hull_meV_per_atom": 47, "cohesive_energy_eV_per_atom": 4.73, "band_gap_eV": 0.0, "states_at_fermi_level_per_eV_per_atom": 0.88, "unenhanced_sommerfeld_coefficient_mJ_per_K2_per_mol_of_atoms": 2.07, "density_g_per_cm3": 8.6, "volume_Å3_per_atom": 12.91, "magnetic_order": "ferromagnetic", "kind_of_order_is_decided_in_this_method": true, "net_moment_μB_per_formula_unit": 13.28, "dimensions_of_bonding": 3, "is_polar": false, "nearest_neighbours_Å": {"Fe–Fe": 2.28, "Ni–Ni": 2.38, "La–Ni": 2.99}, "neighbours": {"La": "18 Ni at 2.99 to 3.24 Å, 1 Fe at 3.06 Å and 1 La at 3.78 Å", "Fe": "1 Fe at 2.28 Å, 12 Ni (3 at 2.56, 3 at 2.57 and 6 at 2.67 Å) and 1 La at 3.06 Å", "Ni1": "8 Ni (4 at 2.38 and 4 at 2.39 Å), 2 Fe at 2.57 Å and 2 La at 3.24 Å [icosahedron]", "Ni2": "8 Ni at 2.38 to 2.61 Å, 2 Fe at 2.67 Å and 2 La at 2.99 Å [distorted icosahedron]", "Ni3": "8 Ni (2 at 2.39, 4 at 2.47 and 2 at 2.61 Å), 1 Fe at 2.56 Å and 3 La (1 at 3.04, 1 at 3.13 and 1 at 3.17 Å) [distorted icosahedron]"}, "lowest_mixture_of_other_formulas": [{"formula": "LaNi5", "space_group": "P6/mmm", "share_of_atoms": 0.632, "formation_energy_eV_per_atom": -0.235, "structure_is_from": "the Materials Project"}, {"formula": "FeNi3", "space_group": "Pm-3m", "share_of_atoms": 0.316, "formation_energy_eV_per_atom": -0.13, "structure_is_from": "the Materials Project"}, {"formula": "FeNi", "space_group": "P4/mmm", "share_of_atoms": 0.053, "formation_energy_eV_per_atom": -0.105, "structure_is_from": "the Materials Project"}], "energy_above_that_mixture_meV_per_atom": 47}, "structure": {"cell": {"a": 8.356, "c": 12.17}, "sites": [["La", "6c", 0, 0, 0.3448], ["Fe", "6c", 0, 0, 0.0935], ["Ni", "9d", 0.5, 0, 0.5], ["Ni", "18f", 0.2892, 0, 0], ["Ni", "18h", 0.1631, 0.8369, 0.1755]], "relaxed_in": "r²SCAN", "before_relaxation": {"source": "a calculated one from the Alexandria database", "space_group": "R-3m", "cell": {"a": 8.411, "c": 12.27}, "sites": [["La", "6c", 0, 0, 0.3438], ["Fe", "6c", 0, 0, 0.0935], ["Ni", "9d", 0.5, 0, 0.5], ["Ni", "18f", 0.2905, 0, 0], ["Ni", "18h", 0.1635, 0.8365, 0.1772]]}}, "notes_on_the_results": {"notes": ["The formation energy is relative to double hcp La, ferromagnetic bcc Fe and ferromagnetic fcc Ni.", "The relaxed crystal is itself among the listed phases, one from Alexandria."]}, "run_times": {"relaxation_and_ground_state": ["The learned potential PET-OMat, first guess at the structure, which DFT may not use (19 atoms): 17 s on 4 vCPUs (AMD EPYC).", "r²SCAN single point, 8 runs: from 16 s (19 atoms, 200 k-points, light settings) to 18 min (38 atoms, 128 k-points, spin-polarised, light settings) on 4 vCPUs, summing to 32 min.", "r²SCAN single point, 4 runs (spin-polarised): from 17 s (38 atoms, 100 k-points, light settings) to 4.2 min (38 atoms, 192 k-points) on 16 vCPUs (AMD EPYC), summing to 5.5 min.", "r²SCAN relaxation (19 atoms, 175 k-points, spin-polarised, 5 steps): 97 s on 4 vCPUs (Intel Xeon 6975P-C).", "r²SCAN relaxation (38 atoms, 96 k-points, spin-polarised, 4 steps): 7 s on one H100 GPU.", "r²SCAN single point (19 atoms, 200 k-points, spin-polarised, light settings): 2.8 min on 4 vCPUs (AMD EPYC 9R45).", "r²SCAN single point (38 atoms, 128 k-points, spin-polarised, light settings): 20 s on one H100 GPU.", "r²SCAN single point with band energies (19 atoms, 400 k-points, bands at 110 k-points, spin-polarised): 6.6 min on 4 vCPUs (Intel Xeon Platinum 8259CL).", "Together these used 4.4 vCPU-hours and 27 s of an H100."]}}